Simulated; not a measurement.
{"material": "amorphous SiO₂/largely crystalline HfO₂ with an oxide layer of 75% Te and 25% Dy", "family": "dipole layers between amorphous silica and largely crystalline hafnia", "design": {"dopant": "Te", "codopant": "Dy", "share": 25}, "added_cations_1e14_per_cm2": {"Dy": 1.81, "Te": 5.44}, "method": "Learned potentials made this structure. NEP89 quenched the two films, and PET-MAD relaxed them, and then, with every mass set to 25 u, melted the middle of the stack at 5000 K, held it at 3200 K for 4.5 ps, cooled it to 1400 K in 9 ps and then to 100 K, and relaxed it. r²SCAN in our DFT code at 500 eV (PAW, Γ point, dipole correction) then relaxed it for up to 12 steps, towards 0.12 eV/Å. Atoms tagged 0 stayed where the potentials put them, and those tagged 2 moved as one body. The undoped stacks' and crystalline oxides' values were calculated beforehand in our DFT code, with the same PAW files. A threshold shift is the vacuum step of a blank, which is the same stack with a layer of HfO₂, less this stack's. The learned potential is poor for open 4f shells, so it melted Y in place of Dy, and only the DFT relaxation tells the two apart. There Dy is trivalent, with its 4f electrons held in the core, so their levels are left out of the gap.", "check_against_measurements": "This method missed its check: for six elements, differences between mean shifts were 0.32 V off, where 0.25 was allowed and predicting no change gives 0.44. That supports a large change's direction, and not its size. The other quantities are unchecked. Measured with Dy alone, in other stacks: about −0.25 V from a 1 nm cap, of which an unknown share reached the interface (Van Elshocht et al., Journal of Vacuum Science and Technology B 27, 209, 2009). No measured shift was compared for Te.", "limits": "There is no silicon channel, gate metal or fixed charge, and the layer was put at the interface by hand. The potentials have no explicit long-range electrostatics. PET-MAD's energies favour large dipoles more than r²SCAN's do, so it probably exaggerates differences between layers. The slab's free faces can set its gap. The melt's height is fixed by an assumed volume for each oxide, which the added thickness mostly repeats.", "note": "This is one small glass. Its step scatters from glass to glass by 0.6 to 1.2 V, depending on the layer, so only the mean of many is a prediction. A state's shares are as our DFT code divides it among the atoms, and another division would give other shares.", "caution": "Some of these results are doubtful; see the notes after them.", "zero_of_the_shifts": "The blank only adds HfO₂ to HfO₂, which should shift nothing, yet its vacuum step lies 0.26 ± 0.05 V from that of the stack with no layer, for an unknown cause. So the zero of these shifts is unsure by about that much, and those from the blank were mostly more negative than the measured ones.", "threshold_shift_of_all_cells_V": {"mean": -0.775, "standard_error": 0.076, "cells": 127, "mean_from_the_stack_with_no_layer": -0.503}, "r2SCAN": {"vacuum_step_hafnia_less_silica_eV": -1.605, "slab_gap_eV": 3.501, "highest_filled_state_shares": {"O": 0.88, "Si": 0.02, "Hf": 0.01, "Te": 0.08, "Dy": 0.01}, "lowest_empty_state_shares": {"O": 0.45, "Si": 0.02, "Hf": 0.02, "Te": 0.52, "Dy": 0.0}, "threshold_shift_V": 0.177, "largest_force_left_eV_per_angstrom": 0.323, "dopants": {"Dy": {"effective_coordination_number": 5.52, "oxygen_bond_angstrom": 2.266, "share_of_its_oxygens_on_Si": 0.5, "share_of_its_oxygens_on_Hf": 0.2}, "Te": {"effective_coordination_number": 2.99, "oxygen_bond_angstrom": 1.884, "share_of_its_oxygens_on_Si": 0.29, "share_of_its_oxygens_on_Hf": 0.47}}, "Si_O_Si_bridges": 43, "oxygens_on_one_Si": 10, "O_O_bonds": 0}, "structure_from_the_learned_potentials": {"cell_angstrom": [10.5, 10.5, 30.0], "elements": "O Si Si Si O O O Si O O O Si Si O Si O Si Si Si O Si O O Si O O O Si Si O O O O O Si O O Si O O Si O O O O Si O O Si O O O O Si O Si O O O Si Si O O Si O O O O O O O O O O O O O O O Hf O O O Hf O O O Hf O O Hf O Hf O O O O Hf O O O Hf O O Hf O O Hf Hf Hf O O O Hf O Hf O O O O O Hf Hf Hf Hf O O O Hf Hf O O Hf O O O Hf Hf Hf O Hf O O O O Te O O O Dy O Te Dy Te Te O O O Te O O Te O O O O O", "tags": "00111100000110111001000110100110001110100111110011010100111110001101111012212111111212121221211121122221122121122121221212122111122212221121222111111111111111111111111", "positions_angstrom": [[3.377, 3.662, 5.983], [4.443, 4.417, 6.967], [7.34, 6.814, 8.988], [4.078, 0.473, 13.236], [7.466, 8.132, 12.576], [1.378, 5.877, 11.759], [4.053, 10.207, 8.432], [3.452, 9.07, 7.429], [10.32, 10.194, 5.796], [0.429, 7.787, 7.08], [9.6, 4.135, 7.294], [2.316, 8.387, 13.347], [5.576, 0.048, 8.921], [0.727, 4.237, 5.339], [5.48, 1.916, 11.059], [5.485, 1.543, 9.459], [0.462, 7.189, 11.411], [1.226, 7.245, 8.428], [0.24, 4.218, 8.413], [3.341, 4.611, 13.029], [5.361, 7.169, 6.911], [0.87, 9.965, 8.251], [9.397, 2.346, 5.306], [7.764, 9.613, 9.081], [0.756, 1.268, 10.102], [4.699, 8.564, 6.525], [8.631, 0.239, 17.308], [9.644, 3.925, 5.708], [10.428, 0.563, 8.926], [0.944, 8.327, 12.479], [8.829, 3.188, 13.548], [4.219, 6.012, 6.844], [7.773, 5.666, 7.939], [6.551, 6.678, 5.919], [0.948, 2.748, 10.722], [5.02, 3.466, 10.972], [10.386, 3.691, 9.894], [0.819, 9.331, 6.751], [2.837, 9.912, 13.326], [2.749, 7.837, 8.266], [1.814, 3.294, 6.186], [8.326, 8.113, 8.876], [3.589, 4.275, 18.902], [0.296, 1.938, 14.833], [6.826, 1.639, 11.82], [2.973, 5.872, 12.025], [6.019, 4.172, 6.574], [0.948, 5.666, 8.524], [10.012, 2.06, 13.398], [6.841, 10.275, 7.872], [9.992, 1.498, 7.673], [9.471, 6.709, 11.658], [1.41, 1.772, 5.775], [3.828, 4.063, 10.073], [2.364, 9.515, 6.3], [7.235, 5.285, 6.429], [3.368, 7.295, 12.707], [2.444, 3.292, 10.48], [0.716, 7.739, 9.907], [8.043, 4.488, 14.033], [7.87, 6.742, 11.942], [4.112, 3.984, 8.492], [5.928, 7.349, 8.439], [10.37, 1.303, 6.092], [7.204, 6.339, 10.502], [3.551, 1.843, 14.101], [1.483, 3.366, 7.784], [9.522, 0.585, 13.056], [9.042, 10.476, 9.551], [7.49, 5.446, 12.878], [3.699, 5.604, 10.61], [8.346, 4.826, 5.313], [8.68, 1.609, 21.077], [3.391, 5.433, 22.877], [10.39, 0.182, 22.874], [8.6, 9.406, 20.893], [6.889, 7.96, 22.686], [5.102, 1.547, 21.005], [1.787, 4.148, 20.727], [3.424, 8.195, 20.522], [5.128, 6.83, 21.069], [1.521, 1.618, 20.75], [3.468, 1.528, 18.975], [10.391, 3.959, 24.262], [1.78, 9.444, 20.76], [8.639, 2.665, 24.634], [6.936, 9.593, 18.962], [1.64, 1.295, 23.156], [6.873, 1.588, 19.17], [5.139, 7.917, 24.642], [3.391, 3.957, 24.259], [3.462, 9.494, 18.843], [5.142, 1.294, 23.156], [9.031, 6.236, 17.536], [1.478, 6.916, 20.715], [9.52, 8.25, 15.604], [3.389, 2.706, 22.673], [8.582, 0.37, 19.433], [5.138, 9.369, 20.739], [1.644, 5.105, 24.693], [3.39, 0.179, 22.871], [8.64, 6.551, 23.174], [1.639, 2.665, 24.627], [5.395, 10.382, 13.864], [1.868, 5.43, 19.02], [8.64, 10.362, 24.69], [10.391, 5.435, 22.881], [6.88, 8.273, 20.58], [10.389, 9.214, 24.269], [1.804, 0.227, 19.037], [1.558, 9.542, 17.001], [5.14, 2.664, 24.628], [10.383, 2.71, 22.675], [8.468, 5.574, 19.412], [5.141, 5.104, 24.692], [10.479, 8.444, 20.686], [10.381, 7.961, 22.688], [8.638, 7.918, 24.648], [3.88, 4.092, 15.596], [6.889, 2.708, 22.674], [5.162, 4.094, 20.838], [8.64, 1.298, 23.159], [6.893, 2.966, 20.599], [5.142, 6.546, 23.17], [6.892, 3.957, 24.262], [8.806, 6.922, 20.908], [3.543, 6.797, 19.065], [1.419, 3.928, 17.474], [5.175, 0.343, 19.257], [3.39, 9.213, 24.266], [6.892, 5.433, 22.878], [1.641, 10.36, 24.687], [10.422, 3.235, 20.658], [5.139, 10.36, 24.688], [1.638, 7.918, 24.64], [8.642, 5.106, 24.694], [5.189, 5.55, 19.38], [3.416, 2.911, 20.487], [6.89, 9.212, 24.268], [0.871, 1.249, 17.267], [1.64, 6.547, 23.17], [6.891, 0.18, 22.874], [3.388, 7.958, 22.685], [6.914, 4.297, 18.97], [5.464, 5.534, 17.129], [5.574, 3.818, 16.501], [6.457, 9.703, 10.122], [1.458, 6.787, 17.44], [9.097, 5.383, 14.952], [10.224, 10.365, 15.678], [6.753, 4.118, 15.01], [8.333, 6.88, 15.943], [7.386, 10.321, 12.826], [2.64, 8.042, 16.729], [2.606, 3.438, 14.343], [10.379, 4.924, 19.347], [8.564, 4.155, 20.932], [4.243, 1.023, 11.719], [10.419, 2.878, 17.173], [10.391, 9.848, 19.182], [9.803, 2.291, 18.957], [6.998, 10.007, 16.506], [1.966, 7.935, 14.876], [7.855, 0.248, 14.988], [5.581, 0.582, 17.09], [0.623, 2.704, 12.32], [6.826, 6.868, 19.167]]}, "structure_after_r2SCAN": {"cell_angstrom": [10.5, 10.5, 30.0], "elements": "O Si Si Si O O O Si O O O Si Si O Si O Si Si Si O Si O O Si O O O Si Si O O O O O Si O O Si O O Si O O O O Si O O Si O O O O Si O Si O O O Si Si O O Si O O O O O O O O O O O O O O O Hf O O O Hf O O O Hf O O Hf O Hf O O O O Hf O O O Hf O O Hf O O Hf Hf Hf O O O Hf O Hf O O O O O Hf Hf Hf Hf O O O Hf Hf O O Hf O O O Hf Hf Hf O Hf O O O O Te O O O Dy O Te Dy Te Te O O O Te O O Te O O O O O", "tags": "00111100000110111001000110100110001110100111110011010100111110001101111012212111111212121221211121122221122121122121221212122111122212221121222111111111111111111111111", "positions_angstrom": [[3.377, 3.662, 5.983], [4.443, 4.417, 6.967], [7.36, 6.846, 8.964], [4.131, 0.62, 13.121], [7.606, 8.368, 12.489], [1.459, 5.99, 11.775], [4.053, 10.207, 8.432], [3.452, 9.07, 7.429], [10.32, 10.194, 5.796], [0.429, 7.787, 7.08], [9.6, 4.135, 7.294], [2.411, 8.552, 13.158], [5.587, 0.082, 8.866], [0.727, 4.237, 5.339], [5.558, 1.979, 10.943], [5.55, 1.604, 9.347], [0.489, 7.259, 11.412], [1.226, 7.245, 8.428], [0.24, 4.218, 8.413], [3.548, 4.901, 12.994], [5.361, 7.169, 6.911], [0.87, 9.965, 8.251], [9.397, 2.346, 5.306], [7.759, 9.644, 9.044], [0.746, 1.296, 10.107], [4.699, 8.564, 6.525], [8.664, 0.783, 17.267], [9.644, 3.925, 5.708], [10.428, 0.563, 8.926], [0.983, 8.47, 12.39], [8.876, 3.555, 13.496], [4.219, 6.012, 6.844], [7.773, 5.666, 7.939], [6.551, 6.678, 5.919], [0.964, 2.786, 10.706], [5.058, 3.519, 10.93], [10.384, 3.707, 9.891], [0.819, 9.331, 6.751], [2.859, 10.096, 13.237], [2.749, 7.837, 8.266], [1.814, 3.294, 6.186], [8.326, 8.152, 8.804], [3.658, 4.996, 18.859], [0.342, 2.463, 14.885], [6.913, 1.727, 11.706], [3.071, 6.055, 11.911], [6.019, 4.172, 6.574], [0.948, 5.666, 8.524], [10.062, 2.432, 13.45], [6.851, 10.299, 7.817], [9.992, 1.498, 7.673], [9.519, 6.749, 11.726], [1.41, 1.772, 5.775], [3.836, 4.098, 10.06], [2.364, 9.515, 6.3], [7.235, 5.285, 6.429], [3.463, 7.557, 12.381], [2.467, 3.322, 10.489], [0.682, 7.754, 9.883], [8.136, 4.845, 14.079], [7.913, 6.917, 11.933], [4.112, 3.984, 8.492], [5.928, 7.349, 8.439], [10.37, 1.303, 6.092], [7.272, 6.446, 10.504], [3.658, 2.066, 13.878], [1.483, 3.366, 7.784], [9.591, 0.909, 13.307], [9.037, 10.491, 9.55], [7.409, 5.739, 12.967], [3.718, 5.663, 10.496], [8.346, 4.826, 5.313], [8.735, 2.349, 21.01], [3.452, 6.178, 22.82], [10.451, 0.927, 22.817], [8.666, 10.134, 20.846], [6.951, 8.705, 22.63], [5.192, 2.293, 20.954], [1.827, 4.852, 20.651], [3.442, 8.923, 20.452], [5.192, 7.57, 21.0], [1.605, 2.329, 20.799], [3.53, 2.29, 18.981], [10.452, 4.704, 24.206], [1.794, 10.156, 20.825], [8.7, 3.41, 24.577], [6.995, 10.296, 18.949], [1.702, 2.041, 23.1], [6.937, 2.285, 19.095], [5.201, 8.663, 24.585], [3.452, 4.703, 24.203], [3.385, 10.267, 18.836], [5.203, 2.04, 23.1], [8.987, 6.878, 17.375], [1.531, 7.628, 20.623], [9.586, 8.718, 15.358], [3.45, 3.452, 22.616], [8.656, 1.065, 19.379], [5.168, 10.086, 20.658], [1.705, 5.85, 24.637], [3.452, 0.925, 22.814], [8.702, 7.296, 23.117], [1.701, 3.41, 24.57], [5.422, 10.505, 13.778], [1.92, 6.117, 18.922], [8.702, 11.107, 24.634], [10.452, 6.18, 22.824], [6.929, 8.971, 20.525], [10.451, 9.96, 24.212], [1.827, 1.044, 19.187], [1.572, 9.981, 16.319], [5.202, 3.409, 24.572], [10.444, 3.455, 22.619], [8.518, 6.29, 19.29], [5.202, 5.849, 24.635], [10.529, 9.138, 20.628], [10.443, 8.707, 22.631], [8.699, 8.664, 24.592], [4.203, 4.241, 15.491], [6.95, 3.453, 22.617], [5.249, 4.851, 20.777], [8.701, 2.043, 23.102], [6.954, 3.67, 20.531], [5.204, 7.292, 23.113], [6.953, 4.702, 24.205], [8.848, 7.64, 20.813], [3.586, 7.515, 19.001], [1.539, 4.482, 17.47], [5.195, 1.051, 19.209], [3.452, 9.958, 24.209], [6.954, 6.178, 22.822], [1.703, 11.105, 24.631], [10.444, 3.982, 20.599], [5.201, 11.105, 24.632], [1.699, 8.664, 24.584], [8.704, 5.851, 24.638], [5.234, 6.292, 19.301], [3.505, 3.682, 20.463], [6.952, 9.958, 24.211], [1.021, 1.781, 17.284], [1.702, 7.293, 23.114], [6.953, 0.925, 22.817], [3.449, 8.703, 22.628], [6.977, 4.988, 18.873], [5.458, 6.103, 17.026], [5.749, 4.328, 16.661], [6.441, 9.737, 10.063], [1.516, 7.353, 17.301], [9.23, 5.828, 14.85], [10.208, 10.852, 15.608], [7.032, 4.454, 15.246], [8.396, 7.372, 15.693], [7.452, 10.525, 12.883], [2.668, 8.522, 16.424], [2.871, 3.7, 14.294], [10.423, 5.626, 19.244], [8.606, 4.897, 20.841], [4.334, 1.066, 11.578], [10.59, 3.406, 17.1], [10.485, 10.512, 19.109], [9.968, 2.905, 18.926], [7.014, 10.468, 16.598], [2.259, 7.883, 14.645], [7.75, 0.618, 15.008], [5.601, 1.094, 17.074], [0.653, 2.858, 12.295], [6.874, 7.586, 19.081]]}, "notes_on_the_results": {"known_limit": "Where our DFT code holds a lanthanide's 4f shell in the core, it uses pslibrary's PAW files with an added f projector. That projector was set by agreement with VASP, so a repeat in VASP isn't wholly independent. "}, "run_times": ["melt and quench of 2 cells with the learned potential PET-MAD, 64 runs (167 atoms): 2,079 to 9,464 s each on 4 vCPUs (AMD EPYC, Intel Xeon).", "r²SCAN relaxation in our DFT code, 127 runs (167 atoms): 166 to 764 s each on 16 vCPUs (AMD EPYC, Intel Xeon).", "HSE06 single point in our DFT code, 4 runs (167 atoms): 463 to 773 s each on 16 vCPUs (AMD EPYC)."]}